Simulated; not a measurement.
{"formula": "BiMgO(AsO4)", "space_group": "P-1", "property": "Seebeck coefficient against doping and temperature", "of": {"carriers": "holes"}, "method": {"name": "Boltzmann equation at a constant relaxation time, on r²SCAN's bands with spin–orbit coupling", "program": "The DFT code and BoltzTraP2 26.3.1", "known_error": "In our only tests with gaps over 1 eV in r²SCAN, on three oxides and TiCoSb, whose gaps reach 2.2 eV, it fell short of all 14 measured coefficients, typically by a third."}, "notes": ["BoltzTraP2 interpolated the bands from 365 k-points that symmetry leaves distinct, and misses further points near the edges by about 1 meV.", "Each mass is that of one parabolic band with as many holes and the same conductivity or Seebeck coefficient.", "The values without an axis are for grains of all orientations side by side. In so low a symmetry the axes are the conductivity's principal ones, which are found anew at each doping and temperature.", "While one sign of carrier conducts, the coefficient depends on how the relaxation time changes with energy, and not on its length. The second set of values has scattering in proportion to the density of states, which in doped crystals missed measurements by more, nearly always falling short, and sometimes had the wrong sign.", "The highest power factor is sought among the dopings of 10¹⁷ to 10²¹ per cm³ that give the coefficient the carriers' own sign, and leave the Fermi level within 0.5 eV of the gap.", "Doping only moves the Fermi level in the static crystal's bands, which is crude at 10²¹ per cm³. Phonon drag and polarons are left out, and whether the crystal can be so doped or so heated isn't calculated.", "The remaining notes are on the crystal's structure and ground state.", "With spin–orbit coupling a gap in r²SCAN is usually too narrow, so it needn't be nearer the real one than the gap without."], "structure": {"cell": {"a": 5.29, "b": 6.764, "c": 6.868, "alpha": 110.81, "beta": 107.95, "gamma": 95.86}, "sites": [["Bi", "2i", 0.0921, 0.2609, 0.0321], ["Mg", "2i", 0.331, 0.8656, 0.7295], ["As", "2i", 0.3425, 0.3161, 0.6127], ["O", "2i", 0.0814, 0.2751, 0.3742], ["O", "2i", 0.234, 0.1549, 0.7258], ["O", "2i", 0.2688, 0.9998, 0.0477], ["O", "2i", 0.3721, 0.7394, 0.4277], ["O", "2i", 0.4181, 0.5832, 0.7921]], "relaxed_in": "r²SCAN", "starting_structure": "a guess, made by putting other elements into another crystal's structure, and relaxing or resizing it with learned potentials"}, "values": {"net_doping_per_cm3": [1e+18, 1e+19, 1e+20, 1e+21], "seebeck_coefficient_microvolt_per_K": {"300 K": [637, 439, 247, 92], "600 K": [724, 526, 329, 140], "900 K": [760, 561, 363, 166]}, "seebeck_coefficient_with_scattering_by_density_of_states_microvolt_per_K": {"300 K": [567, 370, 180, 32], "600 K": [663, 465, 269, 94], "900 K": [719, 520, 323, 137]}, "seebeck_coefficient_by_axis_microvolt_per_K": {"best conducting": {"300 K": [643, 445, 253, 98], "600 K": [730, 532, 334, 145], "900 K": [762, 564, 365, 167]}, "second": {"300 K": [628, 430, 237, 75], "600 K": [710, 512, 315, 129], "900 K": [754, 555, 358, 166]}, "third": {"300 K": [630, 432, 240, 87], "600 K": [720, 522, 325, 137], "900 K": [758, 560, 362, 164]}}, "conductivity_over_relaxation_time_1e18_per_ohm_m_s": {"300 K": [0.015, 0.15, 1.5, 12], "600 K": [0.011, 0.11, 1.1, 9.0], "900 K": [0.0082, 0.082, 0.8, 7.0]}, "conductivity_over_relaxation_time_by_axis_1e18_per_ohm_m_s": {"best conducting": {"300 K": [0.028, 0.28, 2.7, 23], "600 K": [0.021, 0.21, 2.1, 18], "900 K": [0.016, 0.16, 1.6, 14]}, "second": {"300 K": [0.011, 0.11, 1.1, 7.7], "600 K": [0.0074, 0.074, 0.72, 5.6], "900 K": [0.0052, 0.052, 0.51, 4.3]}, "third": {"300 K": [0.0067, 0.066, 0.64, 4.6], "600 K": [0.0045, 0.045, 0.44, 3.6], "900 K": [0.0033, 0.033, 0.33, 2.8]}}, "fermi_level_below_the_valence_band_top_eV": {"300 K": [-0.13, -0.07, 0.0, 0.09], "600 K": [-0.32, -0.2, -0.08, 0.06], "900 K": [-0.54, -0.36, -0.18, 0.02]}, "conductivity_mass_in_electron_masses": {"300 K": [1.8, 1.8, 1.9, 2.4], "600 K": [2.6, 2.6, 2.6, 3.1], "900 K": [3.4, 3.5, 3.5, 4.0]}, "seebeck_mass_in_electron_masses": {"300 K": [3.0, 3.0, 3.1, 3.2], "600 K": [3.0, 3.0, 3.0, 2.8], "900 K": [2.6, 2.6, 2.6, 2.4]}, "highest_power_factor_over_relaxation_time_1e10_W_per_m_K2_s": {"300 K": 12, "600 K": 19, "900 K": 20}, "doping_at_that_power_factor_per_cm3": {"300 K": 4e+20, "600 K": 6e+20, "900 K": 7e+20}, "seebeck_coefficient_at_that_power_factor_microvolt_per_K": {"300 K": 149, "600 K": 180, "900 K": 193}, "gap_of_these_bands_eV": 3.78}, "ground_state": {"method": "r²SCAN", "program": "dft", "energy_above_hull_meV_per_atom": 0, "magnetic_order": "none"}, "notes_on_the_results": {"notes": ["The bands have a gap of 3.78 eV, against a gap of 4.07 eV without spin–orbit coupling.", "Within 0.3 eV of their top, the valence bands have maxima at a point near k = (−0.25, 0.1, 0.23) (2 valleys). Here k is in the reciprocal axes of the conventional cell. Valleys with a barrier of under 15 meV between them count as one.", "The remaining notes are on the crystal's structure and ground state.", "Without spin–orbit coupling, a wide gap in r²SCAN of an oxide of Bi is typically within about 10% of the measured edge of absorption."]}, "run_times": {"this_property": ["r²SCAN+SOC single point with band energies, 3 runs (16 atoms, 48 k-points): from 31 s (bands at 101 k-points) to 52 s (bands at 152 k-points) on 16 vCPUs (AMD EPYC), summing to 2.2 min.", "BoltzTraP2, band interpolation and Boltzmann transport (16 atoms, 11 bands, 365 irreducible k-points): 8 s on 4 vCPUs (Intel Xeon).", "BoltzTraP2, band interpolation and search for valleys (16 atoms, 11 bands, 365 irreducible k-points): 2 s on 4 vCPUs (Intel Xeon).", "Together these used 36 vCPU-minutes."]}}